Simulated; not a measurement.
{"formula": "NbSbF10", "space_group": "P-1", "property": "large polarons", "method": {"name": "r²SCAN+rVV10, by Fröhlich's model and Feynman's solution of it, from the band masses, the Born charges and the vibrations at Γ, with the response to a field in r²SCAN", "program": "dft", "known_error": "In our tests on six simple semiconductors and halides, the electrons' coupling lay within 20% of the value that follows from measurements in five (listed by Devreese, arXiv:cond-mat/0004497) and was half of it in CuCl (whose measured phonon we took from memory), and holes, edges of d or f bands and compounds of Pb, Bi or Po weren't tested."}, "notes": ["Spin–orbit coupling is left out. Where an edge is made of the levels of Sb, other than s levels, it can change that carrier's mass severalfold, and the other values change with the mass.", "Masses are in electron masses, at the polar phonons' energy from each band edge, and α is the Fröhlich coupling. The model leaves out short-range forces, which can trap a carrier whatever its α.", "The remaining notes are on the crystal's structure and ground state.", "The gap of a halide in r²SCAN+rVV10 is typically 25 to 35% too narrow, by our tests."], "caution": "The crystal's structure or ground state is in some doubt; see the notes after the results.", "structure": {"cell": {"a": 5.526, "b": 7.082, "c": 9.167, "alpha": 87.46, "beta": 74.67, "gamma": 79.64}, "sites": [["Nb", "2i", 0.1698, 0.3587, 0.2123], ["Sb", "2i", 0.4712, 0.2316, 0.6876], ["F", "2i", -0.0309, 0.8172, 0.8606], ["F", "2i", 0.0438, 0.3345, 0.4171], ["F", "2i", 0.2099, 0.4644, 0.7411], ["F", "2i", 0.2018, 0.5356, 0.0567], ["F", "2i", 0.2139, 0.0955, 0.6862], ["F", "2i", 0.258, 0.975, 0.3566], ["F", "2i", 0.2931, 0.5946, 0.3039], ["F", "2i", 0.4352, 0.197, 0.8955], ["F", "2i", 0.4837, 0.7017, 0.5154], ["F", "2i", 0.501, 0.2432, 0.1794]], "relaxed_in": "r²SCAN+rVV10", "starting_structure": "a measured one from the Crystallography Open Database"}, "values": {"electron_frohlich_coupling": null, "electron_polaron_binding_meV": null, "electron_polaron_mass_m_e": null, "hole_frohlich_coupling": 21.2, "hole_polaron_binding_meV": null, "hole_polaron_mass_m_e": null, "mean_longitudinal_polar_phonon_meV": 39}, "ground_state": {"method": "r²SCAN+rVV10", "program": "dft", "energy_above_hull_meV_per_atom": 0, "magnetic_order": "none"}, "notes_on_the_results": {"notes": ["ε∞ is 2.16 and ε₀ is 5.55, and 1/ε∞ − 1/ε₀, as a mean over directions, is 0.280. The longitudinal polar modes that screen most lie between 18 and 96 meV. One mean stands for them only roughly.", "Electrons, at Γ: by our interpolation, one of their bands is flat, or curves the other way, in some direction, so no mass is given, and the model isn't applied.", "Holes, at Γ: the conductivity mass is 18, and α uses ⟨√m⟩² = 14. Summed over the polar modes, α is 21.16, and with a mean phonon of 39 meV the length √(ħ/2mω) is 2.6 Å. The polaron is bound by 1950 meV, and its mass is 83000. With the band's anisotropy, the coupling adds to the polaron's mass, to first order, as α = 25.52 would in a round band. By direction and band, the masses run from about 5.5 to 58 or more, so one mass stands for them only roughly. The polaron's binding and mass count as no value, since so strongly coupled a carrier may well trap itself and hop, which a large polaron's model doesn't describe. Many carriers would lie further from the edge than the band was followed, so the conductivity mass and the polaron's mass are rough.", "Each band within 0.12 eV of an edge is calculated out to 0.4 Å⁻¹ from it, and interpolated smoothly between the calculated directions. The conductivity mass is from the carriers' mean squared speed in those bands, by Boltzmann's weights. Their kT is set to two fifths of the phonons' energy, so that a parabolic band's current would be carried at that energy.", "For the coupling and the range of masses, a band is taken as a parabola in each direction, which understates α and the polaron's mass where it flattens further out. Where it doesn't reach the phonons' energy, the parabola is fitted where it comes nearest to that, and is rough. In the coupling, a split-off band counts by its Boltzmann factor at 300 K, or is left out if it's over 0.04 eV away and flat in some direction. A polaron's mass is the conductivity mass times the factor that Feynman's whole solution gives for the ellipsoid that best fits its band.", "The remaining notes are on the crystal's structure and ground state.", "The crystal's relaxation moved far from the starting structure.", "Its volume ends 10% smaller than in the measured structure from which it began. The calculation leaves out thermal and zero-point expansion."]}, "run_times": {"this_property": ["r²SCAN+rVV10 finite-difference Γ-point phonons with their ground state (24 atoms, 32 k-points): 5.2 min on 16 vCPUs (AMD EPYC).", "r²SCAN DFPT permittivity and Born charges with their ground state (24 atoms, 32 k-points, further k-points of its own for the field's response): 16 s on 16 vCPUs (AMD EPYC).", "r²SCAN+rVV10 single point with band energies, 4 runs (24 atoms, 32 k-points): from 7 s (bands at 8 k-points) to 23 s (bands at 189 k-points) on 16 vCPUs (AMD EPYC), summing to 47 s.", "r²SCAN+rVV10 single point with band energies, 5 runs (24 atoms, 32 k-points, bands at 15 k-points): 17 to 63 s each on 4 vCPUs (Intel Xeon), summing to 3.0 min.", "Together these used 1.9 vCPU-hours."]}}